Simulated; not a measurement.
{"formula": "Hf6ZnAl", "space_group": "P4/mmm", "property": "relaxed structure and formation energy", "method": {"name": "r²SCAN", "program": "dft", "known_error": "On alloys and other crystals with few anions or none in our tests, it missed measured formation enthalpies by 0.05 eV per atom and volumes by 1.5% on average. Its competing phases and elements may have used any of our builds. Put on one zero, their energies agreed within 0.13 meV per atom in nine of ten, but about one magnetic run in fifty ended in another state."}, "notes": ["A learned potential took the relaxation's first steps, and DFT finished it. No distortion of lower symmetry was looked for, except any that an order of spins or orbitals brings, so the crystal may be unstable against one.", "The values with spin–orbit coupling rest on a further run, with no atom moved. All the others leave it out.", "The hull is built from a list of measured and predicted phases of these elements, in the same method. Most of those were relaxed by a learned potential and then loosely by DFT, which in a few left the potential's cell as it was.", "In our tests the cohesive energies of 22 transition metals missed by 0.4 eV per atom on average, and a compound carries its elements' errors in proportion.", "The states at the Fermi level are averaged over about 0.1 eV.", "A label such as Hf1 counts that element's sites, in the structure's order.", "The formation energy is relative to hcp Hf, hcp Zn and fcc Al.", "Our list of phases has no other structure of this formula, so none was compared."], "structure": {"cell": {"a": 6.082, "c": 4.308}, "sites": [["Hf", "2e", 0, 0.5, 0.5], ["Hf", "4j", 0.2506, 0.2506, 0], ["Zn", "1b", 0, 0, 0.5], ["Al", "1d", 0.5, 0.5, 0.5]], "relaxed_in": "r²SCAN", "before_relaxation": {"source": "a calculated one from the Alexandria database", "space_group": "P4/mmm", "cell": {"a": 6.107, "c": 4.333}, "sites": [["Hf", "2e", 0, 0.5, 0.5], ["Hf", "4j", 0.2514, 0.2514, 0], ["Zn", "1b", 0, 0, 0.5], ["Al", "1d", 0.5, 0.5, 0.5]]}}, "values": {"formation_energy_eV_per_atom": -0.162, "energy_above_hull_meV_per_atom": 44, "cohesive_energy_eV_per_atom": 5.57, "band_gap_eV": 0.0, "states_at_fermi_level_per_eV_per_atom": 0.86, "unenhanced_sommerfeld_coefficient_mJ_per_K2_per_mol_of_atoms": 2.02, "density_g_per_cm3": 12.12, "volume_Å3_per_atom": 19.92, "magnetic_order": "none", "formation_energy_with_spin_orbit_eV_per_atom": -0.157, "band_gap_with_spin_orbit_eV": 0.0, "states_at_fermi_level_with_spin_orbit_per_eV_per_atom": 0.86, "dimensions_of_bonding": 3, "is_polar": false, "nearest_neighbours_Å": {"Hf–Hf": 3.03, "Hf–Al": 3.04, "Hf–Zn": 3.04}, "neighbours": {"Hf1": "2 Zn at 3.04 Å, 2 Al at 3.04 Å and 8 Hf at 3.04 Å [cuboctahedron]", "Hf2": "8 Hf (2 at 3.03, 4 at 3.04 and 2 at 3.05 Å), 2 Al at 3.04 Å and 2 Zn at 3.05 Å [cuboctahedron]", "Zn": "12 Hf (4 at 3.04 and 8 at 3.05 Å) [cuboctahedron]", "Al": "12 Hf at 3.04 Å [cuboctahedron]"}, "lowest_mixture_of_other_formulas": [{"formula": "Hf2Zn", "space_group": "I4/mmm", "share_of_atoms": 0.375, "formation_energy_eV_per_atom": -0.202, "structure_is_from": "the Materials Project"}, {"formula": "Hf", "share_of_atoms": 0.333}, {"formula": "Hf4Al3", "space_group": "P6/mmm", "share_of_atoms": 0.292, "formation_energy_eV_per_atom": -0.446, "structure_is_from": "the Materials Project"}], "energy_above_that_mixture_meV_per_atom": 44}, "notes_on_the_results": {"notes": ["No lower state came from starting with parallel or opposed spins."]}, "run_times": {"relaxation_and_ground_state": ["The learned potential PET-MAD, first guess at the structure, which DFT may not use (8 atoms): 10 s on 4 vCPUs (AMD EPYC).", "r²SCAN single point, 11 runs: from 7 s (8 atoms, 200 k-points, light settings) to 24 s (16 atoms, 100 k-points, spin-polarised, light settings) on 4 vCPUs (AMD EPYC), summing to 2.7 min.", "r²SCAN single point, 2 runs (16 atoms, 96 k-points, spin-polarised, light settings): 15 to 17 s each on 16 vCPUs (AMD EPYC).", "r²SCAN relaxation (8 atoms, 216 k-points, 5 steps): 15 s on 4 vCPUs (AMD EPYC).", "r²SCAN single point with band energies (8 atoms, 300 k-points, bands at 153 k-points): 10 s on 16 vCPUs (AMD EPYC).", "r²SCAN single point with density of states (8 atoms, 175 k-points, 1,400-point k-mesh for the density of states): 13 s on 4 vCPUs (AMD EPYC).", "r²SCAN+SOC single point with density of states (8 atoms, 175 k-points, 1,400-point k-mesh for the density of states): 27 s on 16 vCPUs (AMD EPYC).", "Together these used 32 vCPU-minutes."]}}